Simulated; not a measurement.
{"material": "amorphous SiO₂/largely crystalline HfO₂ with an oxide layer of Sm, at 3.6×10¹⁴ cations/cm²", "family": "thinner and thicker dipole layers between amorphous silica and largely crystalline hafnia", "design": {"dopant": "Sm", "codopant": null, "share": 50, "cations": 4}, "added_cations_1e14_per_cm2": {"Sm": 3.63}, "method": "Learned potentials made this structure. NEP89 quenched the two films, and PET-MAD relaxed them, and then, with every mass set to 25 u, melted the middle of the stack at 5000 K, held it at 3200 K for 4.5 ps, cooled it to 1400 K in 9 ps and then to 100 K, and relaxed it. r²SCAN in our DFT code at 500 eV (PAW, Γ point, dipole correction) then relaxed it for up to 12 steps, towards 0.12 eV/Å. Atoms tagged 0 stayed where the potentials put them, and those tagged 2 moved as one body. The undoped stacks' and crystalline oxides' values were calculated beforehand in our DFT code, with the same PAW files. A threshold shift is the vacuum step of a blank, which is the same stack with a layer of HfO₂, less this stack's. The learned potential is poor for open 4f shells, so it melted Y in place of Sm, and only the DFT relaxation tells the two apart. There Sm is trivalent, with its 4f electrons held in the core, so their levels are left out of the gap. The blank's layer has as many cations as this one. What HSE06 adds to the blank is taken from a blank with eight. No cell was tested for whether bonds still join the silica to the hafnia.", "check_against_measurements": "At this dose the method failed its check. With La, Al and Y, mean shifts from the blank were 0.165 V off, where predicting no shift gives 0.166, though the three came out in the measured order. From the stack with no layer, which wasn't the check's zero, they were 0.05 V off. The measured values were interpolated or scaled from other doses, and the other elements and quantities are unchecked at this one. No measured shift was compared for Sm.", "limits": "There is no silicon channel, gate metal or fixed charge, and the layer was put at the interface by hand. The potentials have no explicit long-range electrostatics. PET-MAD's energies favour large dipoles more than r²SCAN's do, so it probably exaggerates differences between layers. The slab's free faces can set its gap. The melt's height is fixed by an assumed volume for each oxide, which the added thickness mostly repeats.", "note": "This is one small glass. Its step scatters from glass to glass by 0.6 to 1.2 V, depending on the layer, so only the mean of many is a prediction. A state's shares are as our DFT code divides it among the atoms, and another division would give other shares.", "caution": "Some of these results are doubtful; see the notes after them.", "zero_of_the_shifts": "The blank only adds HfO₂ to HfO₂, which should shift nothing, yet its vacuum step lies 0.21 ± 0.05 V from that of the stack with no layer, for an unknown cause. So the zero of these shifts is unsure by about that much, and those from the blank were mostly more negative than the measured ones.", "threshold_shift_of_all_cells_V": {"mean": -0.344, "standard_error": 0.074, "cells": 128, "mean_from_the_stack_with_no_layer": -0.13}, "r2SCAN": {"vacuum_step_hafnia_less_silica_eV": -0.637, "slab_gap_eV": 4.281, "highest_filled_state_shares": {"O": 0.94, "Si": 0.01, "Hf": 0.05, "Sm": 0.0}, "lowest_empty_state_shares": {"O": 0.43, "Si": 0.01, "Hf": 0.55, "Sm": 0.02}, "threshold_shift_V": -1.206, "largest_force_left_eV_per_angstrom": 0.565, "dopants": {"Sm": {"effective_coordination_number": 5.42, "oxygen_bond_angstrom": 2.362, "share_of_its_oxygens_on_Si": 0.74, "share_of_its_oxygens_on_Hf": 0.53}}, "Si_O_Si_bridges": 40, "oxygens_on_one_Si": 17, "O_O_bonds": 0}, "structure_from_the_learned_potentials": {"cell_angstrom": [10.5, 10.5, 28.0], "elements": "O Si O Si O O O Si Si Si Si O O O O O O O Si O O O O O O O O Si Si O O O Si Si Si Si O O O O O Si O Si Si O O Si O O O Si Si Si O O Si O O O O O O O O O O Si Si O O Si O O O Hf Hf O O O O Hf Hf O O Hf O O O Hf Hf O Hf O O O O O O Hf Hf Hf O Hf Hf O O O O O O O O O Hf Hf Hf O O O O Hf Hf O O O Hf O O Hf O Hf Hf O Hf O O O O Hf O O O O Sm Sm O O O O Sm Sm O O", "tags": "0001110010001000011100110010001011000011000011100001111111001111101111101221112211222212211111211122221112111111111222212222221111212121221222221111111111", "positions_angstrom": [[5.39, 8.342, 5.947], [2.246, 3.444, 6.031], [2.34, 6.485, 8.015], [5.452, 8.47, 12.237], [9.035, 5.257, 10.698], [6.745, 9.245, 12.776], [1.194, 2.421, 5.313], [0.856, 8.887, 6.529], [7.788, 4.403, 10.178], [4.861, 2.137, 6.646], [2.404, 6.354, 6.386], [0.125, 1.775, 7.638], [9.639, 9.736, 10.615], [1.341, 10.381, 6.092], [5.27, 7.155, 8.263], [6.27, 3.005, 6.657], [5.158, 4.375, 8.506], [3.466, 3.787, 10.369], [0.379, 7.632, 14.077], [7.107, 0.278, 15.061], [3.773, 2.955, 5.738], [7.704, 4.504, 8.541], [8.982, 0.049, 13.081], [2.961, 5.706, 13.021], [3.962, 6.274, 6.017], [1.108, 8.76, 8.127], [2.491, 7.658, 10.293], [6.443, 4.4, 7.51], [5.823, 9.786, 6.561], [7.312, 9.922, 5.972], [7.307, 0.351, 10.288], [1.628, 7.661, 5.791], [6.48, 5.469, 12.551], [6.869, 1.705, 11.041], [0.986, 2.712, 8.618], [5.941, 8.342, 9.118], [6.418, 5.698, 6.518], [5.719, 9.681, 8.19], [4.122, 8.973, 12.951], [10.344, 8.308, 12.681], [4.353, 1.982, 8.197], [0.433, 1.247, 6.135], [5.031, 0.62, 6.087], [8.786, 10.09, 6.525], [10.121, 9.825, 12.177], [5.238, 8.366, 10.594], [5.455, 6.82, 12.544], [1.553, 7.498, 9.028], [9.752, 8.802, 6.262], [9.444, 0.815, 5.673], [1.853, 4.984, 5.696], [1.452, 5.076, 12.921], [0.028, 5.273, 10.119], [7.401, 0.105, 13.496], [2.685, 0.423, 15.487], [1.351, 3.518, 13.17], [1.973, 0.576, 17.026], [5.478, 2.272, 10.449], [0.121, 3.906, 9.266], [8.699, 10.322, 8.14], [7.547, 8.369, 9.448], [6.459, 5.05, 10.949], [6.759, 1.37, 12.629], [0.183, 6.669, 9.346], [1.566, 1.814, 9.792], [2.088, 3.343, 7.63], [1.201, 5.28, 11.269], [8.354, 9.808, 9.624], [4.551, 3.093, 9.38], [7.947, 2.881, 10.711], [1.069, 0.107, 12.428], [5.295, 6.881, 6.661], [5.607, 5.652, 16.913], [7.69, 0.478, 22.683], [7.362, 9.228, 20.869], [7.272, 0.367, 17.208], [10.125, 9.393, 18.436], [6.066, 7.417, 19.014], [10.131, 0.483, 22.632], [4.834, 9.234, 20.673], [0.298, 7.495, 18.936], [8.497, 6.078, 14.87], [1.0, 3.978, 21.158], [2.439, 3.976, 22.684], [4.881, 7.482, 22.631], [8.836, 5.728, 22.258], [0.726, 5.257, 16.826], [7.69, 3.978, 22.687], [2.113, 2.228, 20.87], [10.119, 5.621, 18.423], [4.607, 5.792, 18.624], [3.349, 4.15, 15.583], [9.878, 2.114, 18.54], [0.832, 3.908, 19.015], [2.44, 0.477, 22.684], [0.763, 9.94, 16.921], [5.859, 2.374, 16.825], [0.692, 0.546, 19.157], [7.362, 2.229, 20.871], [3.585, 5.727, 22.259], [3.586, 9.226, 22.258], [6.25, 3.979, 21.159], [6.784, 7.062, 15.178], [7.397, 3.892, 17.227], [2.603, 10.013, 13.701], [2.112, 9.228, 20.87], [8.84, 3.958, 18.649], [5.702, 9.244, 17.021], [9.742, 7.64, 15.193], [6.024, 3.948, 18.994], [3.283, 2.01, 17.173], [8.404, 6.121, 17.313], [3.544, 1.278, 13.192], [1.805, 8.281, 14.402], [4.744, 2.358, 18.542], [0.999, 0.478, 21.159], [8.836, 2.228, 22.26], [10.131, 3.983, 22.628], [10.085, 2.235, 20.674], [8.009, 4.285, 15.429], [7.691, 7.478, 22.684], [1.0, 7.478, 21.156], [8.836, 9.228, 22.259], [2.44, 7.476, 22.682], [10.084, 9.237, 20.672], [10.084, 5.737, 20.673], [4.445, 9.129, 18.573], [0.915, 2.004, 17.054], [5.858, 0.578, 18.893], [6.948, 7.566, 17.125], [2.112, 5.726, 20.87], [1.994, 3.783, 17.189], [6.25, 7.478, 21.158], [3.024, 10.341, 18.115], [6.249, 0.477, 21.158], [8.703, 0.431, 18.758], [7.363, 5.727, 20.872], [10.131, 7.483, 22.629], [3.524, 7.387, 18.28], [3.585, 2.227, 22.26], [4.835, 2.234, 20.676], [4.88, 3.982, 22.631], [4.881, 0.479, 22.63], [4.834, 5.736, 20.674], [3.624, 5.989, 10.937], [4.242, 2.184, 15.128], [5.628, 4.508, 13.529], [0.397, 5.989, 13.754], [7.945, 5.864, 12.989], [3.47, 4.14, 18.542], [2.219, 2.207, 11.734], [4.539, 5.828, 14.82], [8.381, 2.099, 17.046], [8.326, 9.021, 17.322]]}, "structure_after_r2SCAN": {"cell_angstrom": [10.5, 10.5, 28.0], "elements": "O Si O Si O O O Si Si Si Si O O O O O O O Si O O O O O O O O Si Si O O O Si Si Si Si O O O O O Si O Si Si O O Si O O O Si Si Si O O Si O O O O O O O O O O Si Si O O Si O O O Hf Hf O O O O Hf Hf O O Hf O O O Hf Hf O Hf O O O O O O Hf Hf Hf O Hf Hf O O O O O O O O O Hf Hf Hf O O O O Hf Hf O O O Hf O O Hf O Hf Hf O Hf O O O O Hf O O O O Sm Sm O O O O Sm Sm O O", "tags": "0001110010001000011100110010001011000011000011100001111111001111101111101221112211222212211111211122221112111111111222212222221111212121221222221111111111", "positions_angstrom": [[5.39, 8.342, 5.947], [2.246, 3.444, 6.031], [2.34, 6.485, 8.015], [5.56, 8.469, 12.218], [9.011, 5.279, 10.687], [6.882, 9.263, 12.603], [1.194, 2.421, 5.313], [0.856, 8.887, 6.529], [7.796, 4.379, 10.184], [4.861, 2.137, 6.646], [2.404, 6.354, 6.386], [0.125, 1.775, 7.638], [9.677, 9.634, 10.557], [1.341, 10.381, 6.092], [5.27, 7.155, 8.263], [6.27, 3.005, 6.657], [5.158, 4.375, 8.506], [3.479, 3.73, 10.332], [0.528, 7.618, 14.033], [7.155, 0.241, 14.916], [3.773, 2.955, 5.738], [7.704, 4.504, 8.541], [9.081, 0.035, 12.989], [3.065, 5.881, 12.716], [3.962, 6.274, 6.017], [1.108, 8.76, 8.127], [2.523, 7.675, 10.261], [6.443, 4.4, 7.51], [5.823, 9.786, 6.561], [7.312, 9.922, 5.972], [7.346, 0.317, 10.253], [1.628, 7.661, 5.791], [6.46, 5.41, 12.622], [6.956, 1.693, 10.976], [0.986, 2.712, 8.618], [5.941, 8.342, 9.118], [6.418, 5.698, 6.518], [5.719, 9.681, 8.19], [4.314, 8.884, 13.131], [10.493, 8.255, 12.614], [4.353, 1.982, 8.197], [0.433, 1.247, 6.135], [5.031, 0.62, 6.087], [8.786, 10.09, 6.525], [10.189, 9.748, 12.106], [5.22, 8.407, 10.578], [5.58, 6.83, 12.417], [1.553, 7.498, 9.028], [9.752, 8.802, 6.262], [9.444, 0.815, 5.673], [1.853, 4.984, 5.696], [1.659, 5.113, 12.913], [0.023, 5.231, 10.176], [7.492, 0.108, 13.378], [2.399, 0.569, 15.174], [1.845, 3.608, 13.409], [1.682, 0.857, 16.683], [5.582, 2.279, 10.381], [0.121, 3.906, 9.266], [8.699, 10.322, 8.14], [7.546, 8.329, 9.42], [6.454, 4.936, 10.996], [6.861, 1.396, 12.558], [0.236, 6.636, 9.435], [1.591, 1.711, 9.67], [2.088, 3.343, 7.63], [1.134, 4.964, 11.337], [8.376, 9.758, 9.606], [4.583, 3.06, 9.377], [8.053, 2.846, 10.639], [1.122, 0.051, 12.314], [5.295, 6.881, 6.661], [5.438, 5.862, 16.671], [7.295, 0.65, 22.342], [6.966, 9.4, 20.528], [7.016, 0.449, 16.98], [9.889, 9.542, 18.11], [5.657, 7.622, 18.717], [9.735, 0.655, 22.291], [4.438, 9.406, 20.332], [0.046, 7.642, 18.629], [8.509, 6.199, 14.9], [0.604, 4.15, 20.817], [2.044, 4.149, 22.344], [4.485, 7.655, 22.29], [8.44, 5.9, 21.917], [0.098, 5.332, 16.425], [7.294, 4.15, 22.346], [1.717, 2.4, 20.529], [9.741, 5.781, 18.166], [4.242, 5.942, 18.271], [3.017, 4.872, 15.533], [9.519, 2.296, 18.217], [0.477, 4.113, 18.672], [2.045, 0.649, 22.343], [0.578, 10.105, 16.635], [5.432, 2.683, 16.471], [0.38, 0.743, 18.818], [6.967, 2.402, 20.53], [3.189, 5.9, 21.918], [3.19, 9.399, 21.917], [5.854, 4.152, 20.818], [6.744, 7.248, 14.94], [7.003, 4.057, 16.964], [2.696, 10.058, 13.57], [1.716, 9.4, 20.529], [8.454, 4.13, 18.388], [5.393, 9.387, 16.676], [9.848, 7.725, 15.087], [5.593, 4.098, 18.683], [2.871, 2.39, 16.655], [8.111, 6.346, 17.09], [3.585, 1.229, 12.905], [2.012, 8.191, 14.329], [4.302, 2.499, 18.152], [0.603, 0.65, 20.818], [8.44, 2.401, 21.919], [9.735, 4.156, 22.288], [9.689, 2.407, 20.333], [7.916, 4.397, 15.308], [7.295, 7.65, 22.343], [0.604, 7.65, 20.815], [8.44, 9.4, 21.918], [2.044, 7.649, 22.341], [9.688, 9.409, 20.332], [9.688, 5.909, 20.332], [4.117, 9.34, 18.217], [0.54, 2.205, 16.714], [5.526, 0.744, 18.544], [6.644, 7.725, 16.881], [1.717, 5.899, 20.529], [1.596, 4.061, 16.859], [5.854, 7.65, 20.817], [2.845, 10.814, 17.84], [5.853, 0.65, 20.817], [8.444, 0.555, 18.456], [6.967, 5.899, 20.531], [9.735, 7.655, 22.288], [3.263, 7.597, 17.731], [3.189, 2.399, 21.919], [4.439, 2.406, 20.335], [4.484, 4.154, 22.29], [4.485, 0.652, 22.289], [4.438, 5.909, 20.334], [3.899, 6.018, 10.646], [3.945, 2.879, 14.651], [5.409, 4.607, 13.552], [0.58, 5.99, 13.718], [7.946, 5.744, 13.026], [3.071, 4.317, 18.267], [2.073, 2.198, 11.666], [4.26, 6.518, 14.655], [7.946, 2.243, 16.844], [8.07, 9.113, 17.115]]}, "notes_on_the_results": {"known_limit": "Where our DFT code holds a lanthanide's 4f shell in the core, it uses pslibrary's PAW files with an added f projector. That projector was set by agreement with VASP, so a repeat in VASP isn't wholly independent. "}, "run_times": ["melt and quench of 2 cells with the learned potential PET-MAD, 64 runs (154 atoms): 2,962 to 6,970 s each on 4 vCPUs (AMD EPYC).", "r²SCAN relaxation in our DFT code, 128 runs (154 atoms): 125 to 928 s each on 16 vCPUs (AMD EPYC, Intel Xeon).", "HSE06 single point in our DFT code, 4 runs (154 atoms): 391 to 704 s each on 16 vCPUs (AMD EPYC, Intel Xeon)."]}